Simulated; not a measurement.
{"formula": "AgPtAuF6", "space_group": "P-31c", "property": "spin–orbit splittings at the band edges", "method": {"name": "r²SCAN with spin–orbit coupling", "program": "dft", "known_error": "In our tests on 11 semiconductors with no atom heavier than tellurium, r²SCAN's split-off energies were typically 5% under the measured ones (in Carrier and Wei, arXiv:cond-mat/0403409), while its gaps are usually too narrow, and its spin splittings have had only one test against measurement (Sakano et al., arXiv:1205.3005)."}, "notes": ["The bands, and so the gap, were made self-consistent with spin–orbit coupling, with no atom moved.", "The crystal has an inversion, which with time reversal keeps every level twofold, so no band's spins are split.", "The remaining notes are on the crystal's structure and ground state.", "r²SCAN puts Cu's and Ag's filled d levels too high, so such a compound's gap is typically 1 to 2 eV too narrow, and can close.", "With spin–orbit coupling a gap in r²SCAN is usually too narrow, so it needn't be nearer the real one than the gap without."], "values": {"r²SCAN_gap_without_the_coupling_eV": 1.27, "r²SCAN_gap_with_the_coupling_eV": 0.97, "valence_top_at": "Γ", "conduction_bottom_at": "Γ", "valence_spin_splitting_meV": 0, "valence_spin_splitting_coefficient_α_eV_Å": 0, "conduction_spin_splitting_meV": 0, "conduction_spin_splitting_coefficient_α_eV_Å": 0}, "structure": {"cell": {"a": 6.089, "c": 8.23}, "sites": [["Ag", "2c", "1/3", "2/3", 0.25], ["Pt", "2d", "2/3", "1/3", 0.25], ["Au", "2b", 0, 0, 0], ["F", "12i", 0.0604, 0.3932, 0.6245]], "relaxed_in": "r²SCAN", "starting_structure": "a calculated one from the Alexandria database"}, "ground_state": {"method": "r²SCAN", "program": "dft", "energy_above_hull_meV_per_atom": 93, "magnetic_order": "none"}, "notes_on_the_results": {"notes": ["Without the coupling, neither edge is a threefold level that lies clear of the other bands, so no split-off energy is given."]}, "run_times": {"this_property": ["r²SCAN+SOC single point with band energies (18 atoms, 48 k-points, with a search for the band edges over many further k-points): 10 s on 16 vCPUs (AMD EPYC)."]}}